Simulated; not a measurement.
{"formula": "Ti8RhCu3", "space_group": "P4/mmm", "property": "optical response and colour of a metal", "method": {"name": "r²SCAN", "program": "dft", "known_error": "In our tests on 21 metals, its reflectance near 633 nm missed the measured one by 4 percentage points in the median, but by 19 to 28 in copper, TiN and AuAl₂, and in an earlier test by 38 in VN."}, "notes": ["The spectrum is that of independent particles, without local fields or spin–orbit coupling. The free electrons' damping isn't calculated, but taken as 0.1 eV. The transitions between bands are smeared by 0.1 eV, and their lifetimes, which would smooth peaks and dips, are left out.", "A reflectance is a flat surface's at normal incidence, and the colour is that of its mirror reflection in daylight. They and ε are means over polarisations. The film is free-standing and has that mean ε, and the sunlight is AM1.5G. The sphere is far smaller than the wavelength, and a value for a range is a mean over photon energy.", "r²SCAN puts the filled d bands of Cu too high, so any transitions from them begin too low, in a true metal by some tenths of an eV.", "The lowest plasmon is taken as the first energy at which ε₁ rises through zero with an ε₂ under 2, or under 5 if that zero is sharp. The strongest peak of energy loss can lie far higher. Over 8 eV ε₁ often grazes zero, so the plasmon can be many eV wide, and another zero could have counted. Its energy hasn't been tested against measurement."], "values": {"unscreened_plasma_energy_of_free_electrons_eV": 3.07, "least_unscreened_plasma_energy_over_polarisations_eV": 1.73, "polarisation_of_plasmon_and_onset": "across c", "lowest_plasmon_eV": 14.62, "interband_onset_eV": null, "reflectance_percent": {"450 nm": 56, "550 nm": 62, "633 nm": 61, "650 nm": 61}, "permittivity_at_633_nm": {"ε1": -2.4, "ε2": 30}, "interband_ε2": {"0.5 eV": 68, "0.75 eV": 47, "1 eV": 44, "1.25 eV": 36, "1.5 eV": 31, "2 eV": 28, "3 eV": 11, "5 eV": 8.9}, "plasmonic_quality_−ε1/ε2_at_633_nm": 0.08, "colour_CIELAB": {"L*": 83, "a*": -4, "b*": 4, "C*": 6}, "sunlight_absorbed_by_an_opaque_piece_percent": 40, "daylight_through_a_10_nm_film_percent": 16, "width_of_hyperbolic_range_eV": 0.0, "absorption_of_a_small_sphere_in_water_um2_per_um3": {"400 to 700 nm": 15, "700 to 1350 nm": 4.0}, "mean_interband_ε2_from_800_to_2500_nm": 43}, "structure": {"cell": {"a": 2.979, "c": 20.631}, "sites": [["Ti", "2g", 0, 0, 0.1668], ["Ti", "2g", 0, 0, 0.3291], ["Ti", "2h", 0.5, 0.5, 0.0787], ["Ti", "2h", 0.5, 0.5, 0.4191], ["Rh", "1a", 0, 0, 0], ["Cu", "1b", 0, 0, 0.5], ["Cu", "2h", 0.5, 0.5, 0.2475]], "relaxed_in": "r²SCAN", "starting_structure": "a calculated one, made by putting other elements into a structure from the Materials Project or the Crystallography Open Database and relaxing it with the learned potential PET-OMat"}, "ground_state": {"method": "r²SCAN", "program": "dft", "energy_above_hull_meV_per_atom": 11, "magnetic_order": "none"}, "notes_on_the_results": {"notes": ["The free electrons' plasma energy is 3.07 eV (3.6 across c and 1.7 along c). The plasmon is given for light polarised across c, where the crystal conducts best. That polarisation's ε₁ first rises through zero at 0.64 eV, but with an ε₂ of 44 that is too damped to count as a plasmon. The lowest zero that is sharp, or has little loss, is the plasmon at 14.62 eV. By axis, the lowest plasmons are: none under 8 eV (a zero at 0.64 eV is too damped) across c and 7.92 eV (a zero at 1.63 eV is too damped) along c.", "Up to 8 eV, the mean ε₂ of the transitions between bands has a local peak of 17 at 3.9 eV. For light polarised across c, the ε₂ of the transitions between bands is already over 1 at 0.3 eV, the lowest energy that is looked at, so no onset is given. A clear window, in which it stays under 1 just above the plasmon, is looked for only where the plasmon lies under 5 eV.", "At 633 nm, depending on the polarisation, it reflects 63% across c and 56% along c, a contrast of 7 points.", "Between 0.5 and 5 eV, a small sphere of it in water absorbs with its most prominent peak at 3.00 eV, where its cross-section for each volume is 28 μm² per μm³ and ε is 0.32 + 9.3i for the polarisation that absorbs most. By 5 eV that cross-section has risen further, to 60. The sphere's plasmon needs ε₁ near −3.5 and a small ε₂.", "From 0.65 eV to 1.63 eV, ε₁ is negative for one polarisation and positive for another, and that is the widest of several such stretches. But to count as hyperbolic it has to be larger in size than ε₂ in both, and no such range is 0.05 eV wide. Within that stretch it comes nearest at 1.38 eV, where ε is 7.3 + 34i across c and −6.8 + 31i along c."]}, "run_times": {"this_property": ["r²SCAN single point with independent-particle optics (12 atoms, 400 k-points, 188 bands, k·p interpolation between the k-points): 3.4 min on 4 vCPUs (AMD EPYC)."]}}